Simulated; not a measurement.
{"formula": "CaAu2SnSe4", "space_group": "I222", "property": "Raman spectrum", "method": {"name": "harmonic modes at Γ, from force constants by displacements in r²SCAN+rVV10, and Born charges and Raman tensors by perturbation theory in r²SCAN, with Placzek's formula for a powder's areas at 532 nm and 300 K, off resonance", "program": "The DFT code, with our own scripts for the modes, their symmetries and their areas", "known_error": "In our tests on 40 insulators, half of 110 measured Raman lines were met within 1.4%, and nine in ten within 7%; the line of largest area was the one that is measured strongest in 8 of 10 crystals (whose spectra we took from memory), and no efficiency was set against a measured one."}, "notes": ["Strongest means of largest area. Widths aren't calculated, and a narrow line may stand taller.", "Only a few kinds of bond are examined in naming a mode's motion, so it may also stretch others.", "Polar modes are given at their transverse frequencies, with only the Raman area that is scattered within about 15 cm⁻¹ of those. Their longitudinal and oblique waves scatter at other frequencies, and are left out of the lines, the total and the shares.", "Stability away from Γ wasn't calculated.", "The values leave out spin–orbit coupling.", "The remaining notes are on the crystal's structure and ground state.", "The gap in r²SCAN+rVV10 is typically 20 to 30% too narrow, by our tests."], "caution": "Some of these results are doubtful; see the notes after them.", "structure": {"cell": {"a": 6.697, "b": 7.294, "c": 8.876}, "sites": [["Ca", "2a", 0, 0, 0], ["Au", "4h", 0.5, 0.2853, 0], ["Sn", "2d", 0, 0.5, 0], ["Se", "8k", 0.2111, 0.288, 0.8337]], "relaxed_in": "r²SCAN+rVV10", "starting_structure": "a calculated one from the Alexandria database"}, "values": {"lines_allowed_by_symmetry": 21, "strongest_line_cm-1": 183, "strongest_line_percent_of_area": 58, "strongest_line_efficiency_1e-9_per_cm_per_sr": 10000, "total_efficiency_1e-9_per_cm_per_sr": 18000, "lines": [{"frequency_cm-1": 29, "symmetry": "B1", "area_percent_of_strongest": null, "kinetic_energy_and_motion": "Se 51%, Ca 41%"}, {"frequency_cm-1": 32, "symmetry": "B3", "area_percent_of_strongest": null, "kinetic_energy_and_motion": "Se 52%, Ca 39%"}, {"frequency_cm-1": 49, "symmetry": "A", "area_percent_of_strongest": null, "kinetic_energy_and_motion": "Au 99%"}, {"frequency_cm-1": 51, "symmetry": "B3", "area_percent_of_strongest": 23, "kinetic_energy_and_motion": "Au 88%"}, {"frequency_cm-1": 55, "symmetry": "B1", "area_percent_of_strongest": 1, "kinetic_energy_and_motion": "Sn 36%, Au 36%, Se 27%"}, {"frequency_cm-1": 62, "symmetry": "B2", "area_percent_of_strongest": 1, "kinetic_energy_and_motion": "Au 54%, Se 25%, Sn 16%"}, {"frequency_cm-1": 62, "symmetry": "B1", "area_percent_of_strongest": 6, "kinetic_energy_and_motion": "Au 77%, Se 21%"}, {"frequency_cm-1": 87, "symmetry": "B3", "area_percent_of_strongest": 3, "kinetic_energy_and_motion": "Sn 45%, Se 35%, Au 20%"}, {"frequency_cm-1": 112, "symmetry": "B2", "area_percent_of_strongest": 2, "kinetic_energy_and_motion": "Se 69%, Sn 24%"}, {"frequency_cm-1": 125, "symmetry": "A", "area_percent_of_strongest": 6, "kinetic_energy_and_motion": "Se 99%"}, {"frequency_cm-1": 148, "symmetry": "B3", "area_percent_of_strongest": "<1", "kinetic_energy_and_motion": "Ca 53%, Se 47%"}, {"frequency_cm-1": 154, "symmetry": "B1", "area_percent_of_strongest": "<1", "kinetic_energy_and_motion": "Ca 53%, Se 47%"}, {"frequency_cm-1": 183, "symmetry": "A", "area_percent_of_strongest": 100, "kinetic_energy_and_motion": "Se 100%; stretches Sn–Se"}, {"frequency_cm-1": 189, "symmetry": "A", "area_percent_of_strongest": 10, "kinetic_energy_and_motion": "Se 100%; stretches Au–Se"}, {"frequency_cm-1": 194, "symmetry": "B2", "area_percent_of_strongest": 10, "kinetic_energy_and_motion": "Se 98%; stretches Au–Se"}, {"frequency_cm-1": 204, "symmetry": "B2", "area_percent_of_strongest": "<1", "kinetic_energy_and_motion": "Ca 67%, Se 26%"}, {"frequency_cm-1": 216, "symmetry": "B3", "area_percent_of_strongest": "<1", "kinetic_energy_and_motion": "Se 59%, Sn 26%; stretches Sn–Se and Au–Se"}, {"frequency_cm-1": 228, "symmetry": "B1", "area_percent_of_strongest": "<1", "kinetic_energy_and_motion": "Se 53%, Sn 31%, Au 15%; stretches Sn–Se and Au–Se"}, {"frequency_cm-1": 230, "symmetry": "B3", "area_percent_of_strongest": 2, "kinetic_energy_and_motion": "Se 62%, Au 26%; stretches Au–Se"}, {"frequency_cm-1": 231, "symmetry": "B1", "area_percent_of_strongest": 3, "kinetic_energy_and_motion": "Se 64%, Au 23%; stretches Au–Se"}, {"frequency_cm-1": 244, "symmetry": "B2", "area_percent_of_strongest": 2, "kinetic_energy_and_motion": "Se 45%, Sn 39%, Ca 16%; stretches Sn–Se"}], "optical_modes_by_where_symmetry_allows_them": {"Raman": "4A", "Raman and infrared": "6B1 + 5B2 + 6B3"}, "mean_electronic_permittivity": 7.21}, "ground_state": {"method": "r²SCAN+rVV10", "program": "dft", "energy_above_hull_meV_per_atom": 93, "magnetic_order": "none"}, "notes_on_the_results": {"notes": ["Its lines under 50 cm⁻¹ aren't counted among the strongest, in the shares or in the efficiencies. They lie close to the laser's own line, and their areas go nearly as the inverse square of an unsure frequency. As calculated, and in percent of the strongest line above 50 cm⁻¹, those areas are 4 at 29, 3 at 32 and 5 at 49 cm⁻¹.", "In the vibration at 183 cm⁻¹, with the largest move of an atom taken as 0.1 Å, the first-order changes of length include +0.02 Å for Au–Se (2.43 Å long), +0.10 Å for Sn–Se (2.56 Å long) and +0.02 Å for Ca–Se (2.93 Å long).", "With a least direct gap of only 1.48 eV in r²SCAN+rVV10, the Raman strengths are rough, and in our test a gap of 1.2 eV gave ZnO the wrong strongest line. They grow fast as a gap narrows, so any error in the gap shows in them, and a laser of 2.33 eV that is near the real gap, or above it, gives other strengths, by resonance.", "The remaining notes are on the crystal's structure and ground state.", "In a separate calculation of its elastic constants at 0 K, a strain lowered the structure's energy, so it came out mechanically unstable. These values are for it undistorted."]}, "run_times": {"this_property": ["r²SCAN+rVV10 finite-difference Γ-point phonons with their ground state (8 atoms, 5×5×5 k-mesh): 2.2 min on 16 vCPUs (Intel Xeon).", "r²SCAN DFPT permittivity and Born charges with their ground state (8 atoms, 5×5×5 k-mesh, further k-points of its own for the field's response): 27 s on 16 vCPUs (Intel Xeon).", "r²SCAN DFPT Raman tensors and χ⁽²⁾ with their ground state (8 atoms, 4×4×4 k-mesh, 5×5×5 k-mesh for the density and further k-points of its own for the field's response): 4.2 min on 16 vCPUs (Intel Xeon).", "Together these used 1.8 vCPU-hours."]}}